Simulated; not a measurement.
{"formula": "V6NiGe", "space_group": "Pm-3", "property": "orbital make-up of the electronic states", "method": {"name": "r²SCAN, with Löwdin's projections of the states", "program": "our DFT code", "known_error": "In our tests on 61 crystals, our DFT code and VASP agreed within 0.05 eV on a centre and 1 point on a share nine times in ten, but another choice of orbitals often changes a share by 10 to 60% of itself, and typically moves a centre by 0.1 eV, or by 0.3 for an early metal's d and 0.7 for a metal's p."}, "notes": ["Our DFT code projects the states on free atoms' orbitals, made orthogonal by Löwdin's method, and our own script averages over energy, so counts and shares are approximate.", "A shell's centre is the mean energy of the middle 80% of its filled states, over all its element's atoms, and its marks are the means around their 10% and 90% points. Its count includes its share of the bonds, so a formally empty shell has one too.", "Energies are from the Fermi level, and states are counted down to −12 eV, or −17 for V 3d, Ge 4s and Ge 4p. A shell may have gaps between its marks, so its centre is a mean and needn't be a level. Weight in a distant band can pull a mark far out, and the centre too.", "Densities of states are of both spins, and are converged to about 5%, except beside narrow peaks and in dips. Those at the Fermi level are averaged over about 0.1 eV, so beside a steep edge they take in its tail.", "The rest of the states lies in shells that aren't named, such as most elements' outer s, or in no orbital, as between the atoms. Most metals' empty p shells aren't projected on, so their neighbours' counts and shares take in part of that weight."], "caution": "The crystal's structure or ground state is in some doubt; see the notes after the results.", "structure": {"cell": {"a": 4.692}, "sites": [["V", "6f", 0.2443, 0, 0.5], ["Ni", "1a", 0, 0, 0], ["Ge", "1b", 0.5, 0.5, 0.5]], "relaxed_in": "r²SCAN", "starting_structure": "a calculated one from the Open Quantum Materials Database"}, "values": {"filled_shells": {"V 3d": {"electrons_per_atom": 4.0, "centre_eV": -1.71, "lower_mark_eV": -3.8, "upper_mark_eV": -0.3}, "Ni 3d": {"electrons_per_atom": 8.7, "centre_eV": -2.66, "lower_mark_eV": -3.5, "upper_mark_eV": -1.2}, "Ge 4s": {"electrons_per_atom": 1.3, "centre_eV": -9.91, "lower_mark_eV": -10.5, "upper_mark_eV": -6.3}, "Ge 4p": {"electrons_per_atom": 3.2, "centre_eV": -3.94, "lower_mark_eV": -5.6, "upper_mark_eV": -1.8}}, "states_at_the_fermi_level_per_eV_per_atom": 1.0, "mean_states_per_eV_per_atom_in_ranges_from_the_fermi_level": {"−1.5 to 0 eV": 1.2, "−0.3 to 0 eV": 1.1, "0 to 0.3 eV": 1.01, "0 to 1.5 eV": 0.88}, "shares_at_the_fermi_level_percent": {"V 3d": 82, "Ni 3d": 6, "Ge 4p": 3, "the rest": 10}, "states_at_the_fermi_level_per_eV_per_atom_of_its_element": {"V 3d": 1.09, "Ni 3d": 0.49, "Ge 4s": 0.021, "Ge 4p": 0.2}}, "ground_state": {"method": "r²SCAN", "program": "our DFT code", "energy_above_hull_meV_per_atom": 32, "magnetic_order": "ferromagnetic"}, "notes_on_the_results": {"notes": ["Within 1.5 eV of the Fermi level the density of states, per eV and atom and averaged over about 0.1 eV, is highest (1.68) at −1.30 eV. It stays above half of that from −2.78 to −0.83 eV, which reaches beyond those 1.5 eV. Within 1.5 eV of the Fermi level it is lowest (0.65) at +0.85 eV.", "The remaining notes are on the crystal's structure and ground state.", "DFT often gives a metal weak moments that the real one lacks, so this one's may not be real."]}, "run_times": {"this_property": ["Our DFT code, r²SCAN single point with density of states (8 atoms, 8×8×8 k-mesh, 14×14×14 k-mesh for the density of states, spin-polarised): 24 s on 16 vCPUs (AMD EPYC)."]}}